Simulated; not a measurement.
{"material": "AlN with Li on 8.33% of the cation sites and Hf on 16.7% of the cation sites, stress-free", "series": ["AlN with 4 Li on cation sites and 8 X on cation sites, in a cell of 48 formula units, stress-free: the element X changes", "AlN with n Li on cation sites and 2n Hf on cation sites, in a cell of 48 formula units, stress-free: the number n changes"], "method": "Plane-wave PAW DFT in our DFT code, with static nuclei, in a neutral periodic cell of 48 formula units, Al36Hf8Li4N48. Structures were searched with the learned potential PET-MAD, which also proposed the steps, and relaxed on r²SCAN+rVV10's forces at the k-point (¼, ¼, ¼). Values in r²SCAN, PBEsol and LDA are each relaxed again in that functional, on its own lattice, and HSE06's are single points on the r²SCAN+rVV10 structures. Energies, gaps and charges are taken on four k-points that include Γ, after a search for lower electronic states, which also tries spin in the main method, and in the others if the gap is narrow. A gap is between the last filled and the first empty level there, a defect's included. The smooth cutoff is centred at 570 eV, or 510 eV in HSE06. The cell's size and c/a are free, and it keeps its hexagonal or cubic shape. The cations are in one fixed quasi-random arrangement. Coordinations are Hoppe's effective ones, with their weighted bond lengths. The layered structure is the wurtzite's own cell, relaxed with each column's mean buckling held at zero, so it needn't be a minimum. Rock salt and zinc blende have a quasi-random arrangement of their own. Two cells' levels are lined up by the mean electrostatic potential at their N atoms. There is no vibrational, surface or interface energy.", "known_errors": ["The checks against measurements give mean differences, for r²SCAN+rVV10 unless another method is named. Our marks were set beforehand. A value's is in brackets, and changes between compositions or stresses have to be within 50% of their size, with 80% going the right way.", "The lattice constant a, against AlScN and GaScN films: 0.8% off on 13 values (mark 1%); the changes are 31% off; 9 of 9 go the right way. This met our marks.", "The ratio c/a, against AlScN, AlBN, GaScN and ZnMgO films: 0.9% off on 20 values (mark 1.5%); the changes are 33% off; 12 of 12 go the right way. This met our marks.", "The HSE06 gap, against AlScN, AlBN, AlYN and ZnMgO films: 12% off on 13 values (mark 10%); the changes are 39% off; 7 of 8 go the right way. This missed our marks.", "The dopant's share past which rock salt is lower than wurtzite, against where it first appears in films: 33% off on 4 values (mark 25%). This missed our marks. It's 49% against 35 to 40% in AlScN, 37% against 58% in ZnMgO, and 19% against 30% in AlCrN.", "Other dopants weren't checked, nor the effects of vacancies or strain.", "VASP's r²SCAN+rVV10 differs by 1% on 7 energies (of 339 meV per formula unit on average).", "In undoped crystals, on 33 energies (of 350 meV per formula unit on average), the differences from the RPA are 3% for r²SCAN+rVV10, 5% for r²SCAN, 9% for PBEsol, 6% for LDA and 4% for HSE06.", "A doped cell's stress-free phases are searched twice, the second time harder. So a lower form may remain.", "Another quasi-random arrangement of the dopants changed 36 energies between phases by 5% on average, and 27 meV per formula unit at most."], "energy_over_the_wurtzite_phase_meV_per_formula_unit": {"layered hexagonal (held flat)": {"r²SCAN+rVV10": 99.3, "r²SCAN": 109.5, "PBEsol": 67.1, "LDA": 60.9, "HSE06": 96.8, "methods_agree_on_the_sign": "yes"}, "rock salt": {"r²SCAN+rVV10": 151.6, "r²SCAN": 195.0, "PBEsol": 73.0, "LDA": 58.0, "HSE06": 152.5, "methods_agree_on_the_sign": "yes"}, "zinc blende": {"r²SCAN+rVV10": 125.8, "r²SCAN": 125.3, "PBEsol": 117.7, "LDA": 120.9, "HSE06": 132.2, "methods_agree_on_the_sign": "yes"}}, "lowest_of_these": {"r²SCAN+rVV10": "wurtzite", "r²SCAN": "wurtzite", "PBEsol": "wurtzite", "LDA": "wurtzite", "HSE06": "wurtzite"}, "changes": {"from": "AlN, stress-free", "the layered hexagonal (held flat) phase's energy over the wurtzite phase's, in meV per formula unit": {"r²SCAN+rVV10": -118.1, "r²SCAN": -117.9, "PBEsol": -117.6, "LDA": -120.3, "HSE06": -119.1, "methods_agree_on_the_sign": "yes"}, "the rock salt phase's energy over the wurtzite phase's, in meV per formula unit": {"r²SCAN+rVV10": -149.3, "r²SCAN": -147.2, "PBEsol": -135.7, "LDA": -136.0, "HSE06": -137.9, "methods_agree_on_the_sign": "yes"}, "the zinc blende phase's energy over the wurtzite phase's, in meV per formula unit": {"r²SCAN+rVV10": 77.9, "r²SCAN": 77.0, "PBEsol": 73.2, "LDA": 75.8, "HSE06": 79.9, "methods_agree_on_the_sign": "yes"}, "the wurtzite phase's gap, in eV": {"r²SCAN+rVV10": -2.92, "r²SCAN": -2.91, "PBEsol": -2.46, "LDA": -2.78, "HSE06": -2.93, "methods_agree_on_the_sign": "yes"}, "the wurtzite phase's last filled and first empty levels, in eV": {"HSE06": [1.39, -1.54]}}, "phases": {"wurtzite": {"search": "PET-MAD relaxed 51 starts, of which 51 kept this phase, and r²SCAN+rVV10 refined 2.", "r²SCAN+rVV10": {"a_A": 3.208, "c_A": 4.992, "c_over_a": 1.556, "mean_u": 0.3887, "least_and_most_buckling_of_a_column_A": [0.36, 0.7], "volume_per_cation_site_A3": 22.24, "by_element": {"Al": {"coordination": 3.9, "bond_A": 1.896, "bader_charge_e": 2.5}, "Hf": {"coordination": 4.0, "bond_A": 2.04, "bader_charge_e": 2.33}, "Li": {"coordination": 3.8, "bond_A": 2.073, "bader_charge_e": 0.88}, "N": {"coordination": 3.8, "bond_A": 1.924, "bader_charge_e": -2.33}}}, "r²SCAN": {"a_A": 3.212, "c_A": 5.006}, "PBEsol": {"a_A": 3.215, "c_A": 4.989}, "LDA": {"a_A": 3.191, "c_A": 4.941}, "gap_eV": {"r²SCAN+rVV10": 1.97, "r²SCAN": 1.99, "PBEsol": 1.65, "LDA": 1.64, "HSE06": 2.7}}, "layered hexagonal (held flat)": {"r²SCAN+rVV10": {"a_A": 3.391, "c_A": 4.225, "c_over_a": 1.246, "mean_u": 0.5, "least_and_most_buckling_of_a_column_A": [0.0, 0.0], "volume_per_cation_site_A3": 21.03, "by_element": {"Al": {"coordination": 4.5, "bond_A": 1.958, "bader_charge_e": 2.52}, "Hf": {"coordination": 4.8, "bond_A": 2.081, "bader_charge_e": 2.35}, "Li": {"coordination": 4.6, "bond_A": 2.099, "bader_charge_e": 0.88}, "N": {"coordination": 4.5, "bond_A": 1.985, "bader_charge_e": -2.35}}}, "r²SCAN": {"a_A": 3.396, "c_A": 4.231}, "PBEsol": {"a_A": 3.4, "c_A": 4.221}, "LDA": {"a_A": 3.374, "c_A": 4.182}, "gap_eV": {"r²SCAN+rVV10": 1.89, "r²SCAN": 1.93, "PBEsol": 1.52, "LDA": 1.46, "HSE06": 2.62}, "last_filled_and_first_empty_levels'_shifts_from_the_wurtzite_phase_eV": {"HSE06": [0.25, 0.18]}}, "rock salt": {"search": "PET-MAD relaxed 51 starts, of which 51 kept this phase, and r²SCAN+rVV10 refined 2.", "r²SCAN+rVV10": {"a_A": 4.168, "volume_per_cation_site_A3": 18.11, "by_element": {"Al": {"coordination": 5.6, "bond_A": 2.04, "bader_charge_e": 2.53}, "Li": {"coordination": 5.7, "bond_A": 2.162, "bader_charge_e": 0.88}, "Hf": {"coordination": 5.8, "bond_A": 2.131, "bader_charge_e": 2.39}, "N": {"coordination": 5.7, "bond_A": 2.065, "bader_charge_e": -2.37}}}, "r²SCAN": {"a_A": 4.175}, "PBEsol": {"a_A": 4.173}, "LDA": {"a_A": 4.139}, "gap_eV": {"r²SCAN+rVV10": 2.0, "r²SCAN": 2.03, "PBEsol": 1.53, "LDA": 1.47, "HSE06": 2.71}, "last_filled_and_first_empty_levels'_shifts_from_the_wurtzite_phase_eV": {"HSE06": [-0.33, -0.32]}}, "zinc blende": {"search": "PET-MAD relaxed 51 starts, of which 51 kept this phase, and r²SCAN+rVV10 refined 2.", "r²SCAN+rVV10": {"a_A": 4.477, "volume_per_cation_site_A3": 22.43, "by_element": {"Al": {"coordination": 3.9, "bond_A": 1.897, "bader_charge_e": 2.49}, "Li": {"coordination": 3.7, "bond_A": 2.058, "bader_charge_e": 0.87}, "Hf": {"coordination": 3.9, "bond_A": 2.035, "bader_charge_e": 2.29}, "N": {"coordination": 3.8, "bond_A": 1.925, "bader_charge_e": -2.32}}}, "r²SCAN": {"a_A": 4.484}, "PBEsol": {"a_A": 4.484}, "LDA": {"a_A": 4.447}, "gap_eV": {"r²SCAN+rVV10": 0.94, "r²SCAN": 0.98, "PBEsol": 0.6, "LDA": 0.58, "HSE06": 1.59}, "last_filled_and_first_empty_levels'_shifts_from_the_wurtzite_phase_eV": {"HSE06": [0.44, -0.67]}}}, "r²SCAN+rVV10_structure_of_the_wurtzite_phase": {"cell_A": [[9.623, 0.0, 0.0], [0.0, 11.112, 0.0], [0.0, 0.0, 9.984]], "fractional_positions": {"Al": "0.9988 0.0025 0.0037; 0.1595 0.2519 0.0005; 0.0002 0.1619 0.2538; 0.1614 0.4124 0.2462; 0.9925 0.0015 0.5031; 0.1569 0.2550 0.5089; 0.0007 0.1681 0.7506; 0.1599 0.4146 0.7498; 0.0007 0.4964 0.9947; 0.0030 0.6738 0.2517; 0.1565 0.9124 0.2555; 0.9952 0.5020 0.5059; 0.1610 0.7506 0.5137; 0.9930 0.6658 0.7453; 0.1611 0.9185 0.7428; 0.3273 0.1761 0.2561; 0.5037 0.4147 0.2555; 0.5055 0.2503 0.5076; 0.3300 0.5007 0.0183; 0.5030 0.7389 0.0027; 0.5079 0.9116 0.2581; 0.5084 0.7471 0.5048; 0.5007 0.9084 0.7385; 0.8401 0.2481 0.9995; 0.6699 0.1625 0.2612; 0.6750 0.9977 0.5060; 0.8355 0.2491 0.5070; 0.6744 0.1639 0.7433; 0.8369 0.4157 0.7523; 0.6685 0.5072 0.9996; 0.8341 0.7410 0.0087; 0.8378 0.9102 0.2552; 0.6748 0.5084 0.5022; 0.8303 0.7471 0.4974; 0.6722 0.6738 0.7470; 0.8412 0.9118 0.7445", "Hf": "0.1655 0.7432 0.9848; 0.3335 0.9952 0.0094; 0.5031 0.2526 0.9972; 0.3318 0.0010 0.4924; 0.4954 0.4249 0.7374; 0.3262 0.5087 0.4712; 0.6738 0.9870 0.9964; 0.8337 0.4191 0.2450", "Li": "0.3250 0.1670 0.7445; 0.3400 0.6832 0.2422; 0.3338 0.6705 0.7386; 0.6605 0.6758 0.2494", "N": "0.9986 0.0017 0.1937; 0.1589 0.2479 0.1926; 0.9969 0.1653 0.4437; 0.1430 0.4125 0.4345; 0.9974 0.0050 0.6923; 0.1492 0.2565 0.6929; 0.9988 0.1656 0.9439; 0.1672 0.4159 0.9454; 0.0103 0.5078 0.1842; 0.1546 0.7600 0.1857; 0.0003 0.6641 0.4449; 0.1488 0.9136 0.4447; 0.9963 0.5000 0.6953; 0.1471 0.7572 0.7033; 0.9856 0.6535 0.9358; 0.1575 0.9268 0.9358; 0.3296 0.0055 0.2212; 0.5042 0.2449 0.2043; 0.3312 0.1860 0.4466; 0.5167 0.4144 0.4502; 0.3323 0.9862 0.6917; 0.5151 0.2479 0.6974; 0.3246 0.1696 0.9586; 0.4978 0.4282 0.9452; 0.3333 0.4792 0.2093; 0.5031 0.7721 0.1773; 0.3309 0.6878 0.4558; 0.5158 0.9162 0.4466; 0.3135 0.4900 0.6734; 0.5165 0.7521 0.6904; 0.3429 0.6542 0.9537; 0.4993 0.9072 0.9281; 0.6712 0.0025 0.2015; 0.8332 0.2385 0.1914; 0.6699 0.1649 0.4506; 0.8325 0.4150 0.4508; 0.6730 0.9984 0.6989; 0.8347 0.2506 0.6962; 0.6807 0.1646 0.9376; 0.8326 0.4125 0.9484; 0.6567 0.4889 0.1834; 0.8466 0.7551 0.1920; 0.6692 0.6654 0.4520; 0.8342 0.9160 0.4454; 0.6819 0.5063 0.6941; 0.8359 0.7516 0.6892; 0.6719 0.6665 0.9401; 0.8506 0.9054 0.9378"}}, "run_times": ["one phase's search with PET-MAD, and its r²SCAN+rVV10 relaxations in our DFT code, 6 runs (96 atoms): 172 to 354 s each on 8 vCPUs (AMD EPYC, AMD EPYC 9755, Intel Xeon).", "one route's r²SCAN+rVV10 relaxations and elastic bands in our DFT code, with starts and steps from PET-MAD (96 atoms): 826 s on 8 vCPUs (AMD EPYC 9755).", "r²SCAN+rVV10 single points in our DFT code, with a search for lower electronic states and Bader charges (96 atoms): 1,020 s on 8 vCPUs (AMD EPYC 9755).", "the phases, bands and saddle relaxed again in r²SCAN, in our DFT code, with steps from PET-MAD (96 atoms): 595 s on 8 vCPUs (AMD EPYC 9755).", "r²SCAN single points in our DFT code, with a search for lower electronic states (96 atoms): 412 s on 8 vCPUs (AMD EPYC 9755).", "the phases, bands and saddle relaxed again in PBEsol, in our DFT code, with steps from PET-MAD (96 atoms): 415 s on 8 vCPUs (AMD EPYC 9755).", "PBEsol single points in our DFT code, with a search for lower electronic states (96 atoms): 263 s on 8 vCPUs (AMD EPYC 9755).", "the phases, bands and saddle relaxed again in LDA, in our DFT code, with steps from PET-MAD (96 atoms): 485 s on 8 vCPUs (AMD EPYC 9755).", "LDA single points in our DFT code, with a search for lower electronic states (96 atoms): 206 s on 8 vCPUs (AMD EPYC 9755).", "HSE06 single points in our DFT code, with a search for lower electronic states (96 atoms): 54 s on one H100."]}